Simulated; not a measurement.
{"formula": "La3Co2Sn3", "space_group": "C2/m", "property": "magnetic ground state among collinear orders", "method": {"name": "r²SCAN", "program": "dft", "known_error": "On metals of V to Ni other than oxides and halides in our tests, it told rightly whether a magnet has a net moment or is an antiferromagnet in 82 of 96, made strong magnets' net moments 14% too large on average, and gave moments to 13 of 22 that have no magnetic order. Its competing phases and elements may have used any of our builds. Put on one zero, their energies agreed within 0.13 meV per atom in nine of ten, but about one magnetic run in fifty ended in another state."}, "notes": ["The moments are spins alone, and a site's is that within a sphere whose radius is about 0.4 of its atom's shortest bond.", "The values with spin–orbit coupling rest on a further run, with no atom moved and the spins started along c. All the others leave it out.", "r²SCAN puts the magnetic metals Cr, Fe and Co too low in energy beside many of their compounds, so one that has been made can seem unstable, most of all where that element is among its competing phases.", "Plain r²SCAN's moments in the antiferromagnetic metals that we tested were about right where the measured ones are large, but 1 to 2 μB too high where those are about 2 μB or less. Plain r²SCAN also gives moments, small or large, to many metals that have no magnetic order."], "caution": "Some of these results are doubtful; see the notes after them.", "structure": {"cell": {"a": 17.08, "b": 4.573, "c": 5.138, "beta": 98.53}, "sites": [["La", "2a", 0, 0, 0], ["La", "4i", 0.1685, 0, 0.578], ["Co", "4i", 0.2131, 0, 0.1], ["Sn", "2d", 0, 0.5, 0.5], ["Sn", "4i", 0.3548, 0, 0.9479]], "relaxed_in": "r²SCAN", "starting_structure": "a calculated one from the Alexandria database"}, "values": {"magnetic_order": "antiferromagnetic", "kind_of_order_is_decided_in_this_method": false, "net_moment_μB_per_formula_unit": 0.0, "site_moments_μB": {"Co": [0.56, -0.56]}, "with_spin_orbit": {"sizes_of_spin_moments_μB": {"Co": 0.56}}, "without_it_on_the_same_k_points": {"sizes_of_spin_moments_μB": {"Co": 0.57}}, "list_of_orders": [{"order": "the ground state's order (spins opposed in all of the Co–Co pairs at 2.89 Å and all at 4.72 Å)", "energy_meV_per_magnetic_atom": -0.7}, {"order": "parallel spins (0.4 μB on Co)", "energy_meV_per_magnetic_atom": 0}, {"order": "spins opposed in half of the Co–Co pairs at 2.89 Å, half at 4.72 Å and none at 5.11 Å", "energy_meV_per_magnetic_atom": 0.7}, {"order": "spins opposed in half of the Co–Co pairs at 2.89 Å, half at 4.72 Å and all at 5.11 Å (0.4 μB on Co)", "energy_meV_per_magnetic_atom": 1.2}]}, "ground_state": {"method": "r²SCAN", "program": "dft", "energy_above_hull_meV_per_atom": 160}, "notes_on_the_results": {"notes": ["By their coarse meshes of k-points, the list's energies can be several meV off.", "The magnetic order is undecided, since the lowest states are too close to rank with confidence. One of them has a net moment of 0.6 μB per formula unit, and the values are for another. Spins are opposed in all of the Co–Co pairs at 2.87 Å. The spins form (100) layers 1.2 to 7.2 Å apart, two up and two down. DFT often gives a metal weak moments that the real one lacks, so this one's may not be real.", "This is the lowest state found from 14 collinear starts. The list's distances and energies, per Co, are from rougher runs with fewer k-points, on the structure relaxed from parallel spins. With the two compared states relaxed and with the full k-points, this state lies 1.2 meV per Co below parallel spins. The list leaves out further states, from +1.4 up."]}}